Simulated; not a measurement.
{"material": "amorphous Sb₁₈Se₅₁Te₃₁", "nominal_atomic_percent": {"Sb": 18.0, "Se": 51.0, "Te": 31.0}, "how_its_cells_were_made": "A learned potential (a NEP) cooled 6 melts of about 100 atoms (starting temperature 1200 K) at 0.7 K/ps, under 0.3 GPa, and another, PET-MAD, annealed them. VASP, in r²SCAN+rVV10 without spin, then relaxed each glass's atoms and volume at 0 K. The melts were cooled under a load, which was chosen to bring six trial glasses near their measured densities. So fast a quench leaves more disorder than a real glass has, and the composition may really crystallise or unmix.", "cell": "Number 4 of 6. One cell's values scatter about the glass's.", "atoms_in_the_cell": {"Sb": 18, "Se": 51, "Te": 31}, "structure": {"method": "A learned potential's quench, last relaxed in r²SCAN+rVV10 by our DFT code.", "cubic_cell_side_angstrom": 14.916, "positions_angstrom": {"Sb": [[5.96, 10.14, 2.47], [11.43, 11.78, 0.56], [5.31, 6.99, 14.21], [3.58, 4.38, 10.14], [12.97, 4.69, 14.8], [0.06, 10.49, 1.97], [7.9, 10.04, 13.83], [7.27, 3.92, 0.12], [1.9, 7.48, 0.68], [5.07, 6.03, 7.21], [6.65, 2.6, 3.78], [2.84, 9.92, 11.42], [13.18, 8.71, 12.46], [2.8, 2.21, 2.79], [13.03, 2.04, 11.95], [4.85, 12.45, 9.83], [9.01, 13.03, 11.59], [8.28, 3.33, 7.24]], "Se": [[7.27, 14.82, 10.67], [1.11, 9.78, 9.44], [0.93, 11.32, 5.16], [12.07, 14.26, 0.67], [8.8, 1.52, 11.5], [3.6, 13.83, 2.28], [5.33, 9.76, 14.0], [0.42, 13.06, 2.43], [10.4, 2.42, 5.87], [2.95, 12.97, 8.06], [6.03, 7.57, 11.82], [7.91, 10.9, 10.62], [12.09, 11.16, 3.03], [4.95, 3.55, 8.04], [7.71, 6.58, 0.32], [13.87, 11.11, 14.51], [6.27, 8.41, 4.39], [8.35, 10.05, 1.55], [6.52, 11.94, 7.56], [1.15, 3.48, 9.26], [14.16, 4.9, 12.46], [4.7, 9.91, 9.61], [0.09, 1.54, 0.82], [14.27, 7.51, 0.87], [5.45, 4.11, 1.97], [6.41, 0.91, 14.84], [0.36, 4.94, 4.55], [2.12, 7.09, 12.98], [7.86, 12.65, 13.89], [7.14, 1.09, 6.5], [7.26, 4.72, 5.24], [5.36, 4.19, 13.25], [13.4, 14.21, 10.06], [3.21, 6.69, 9.05], [2.29, 10.09, 0.58], [4.28, 2.31, 4.88], [12.54, 7.9, 6.25], [2.38, 8.6, 3.87], [0.73, 1.49, 12.68], [1.83, 4.75, 2.74], [1.59, 5.74, 6.41], [6.83, 12.06, 4.08], [11.33, 6.71, 14.29], [12.53, 14.35, 12.25], [11.56, 2.62, 14.0], [11.31, 8.92, 2.78], [7.24, 6.53, 8.59], [9.6, 2.99, 2.22], [1.02, 1.27, 4.48], [2.76, 12.47, 11.68], [11.0, 10.14, 12.51]], "Te": [[11.85, 4.38, 5.37], [8.76, 13.86, 6.31], [11.16, 5.19, 10.59], [4.26, 0.91, 10.66], [4.79, 12.34, 5.77], [9.46, 6.01, 12.69], [10.31, 1.82, 9.44], [3.33, 13.26, 14.69], [13.91, 1.88, 3.06], [13.26, 7.53, 3.7], [10.23, 11.09, 5.88], [6.25, 14.09, 2.14], [3.67, 0.54, 7.83], [14.1, 12.76, 6.23], [8.72, 9.2, 7.25], [4.01, 0.99, 14.02], [4.33, 6.97, 3.56], [12.56, 7.48, 9.95], [11.22, 14.14, 8.62], [6.6, 5.22, 10.9], [12.34, 11.23, 7.84], [10.18, 6.93, 6.27], [10.69, 5.1, 2.83], [10.1, 9.47, 10.03], [14.71, 13.86, 0.08], [1.47, 1.16, 10.18], [10.63, 14.41, 4.22], [14.11, 10.81, 10.71], [1.68, 4.56, 13.22], [1.34, 8.32, 6.23], [9.31, 13.98, 1.86]]}}, "density": {"method": "The volume that VASP's r²SCAN+rVV10 gave after the learned potential's quench.", "known_error": "It was about 4% under the measured density in 32 chalcogenide glasses and films.", "g_per_cm3": 5.09}, "thermal_conductivity": {"method": "Calculated by the harmonic theory of Allen and Feldman, in r²SCAN+rVV10 without spin, by our plane-wave PAW DFT code. That relaxed the cell's atoms again at its volume, to 0.003 eV/Å, and found its force constants by perturbation theory, at 300 eV and Γ. They were interpolated to 4×4×4 wavevectors. The long-ranged forces of the Born charges are left out in this cell, where the filled and empty levels at that k-point, which may be a defect's, lie within 0.5 eV, and the levels there are smeared by 0.05 eV. A mode's diffusivity sums its couplings to the others by the heat flux, and we gave that sum's delta function a Gaussian's standard deviation of 0.3 meV, which is four spacings of the lower half of the modes. The modes have Bose–Einstein statistics, and the structure is frozen at every temperature. Anharmonicity, the long free paths of sound waves, any electrons' heat and a film's interfaces are left out.", "known_error": "It usually reads low, and it failed its check on changes. For about 35 chalcogenide glasses and films at room temperature, it gave a median of about 0.75 of the measured value, and 0.6 to 1.15 for eight in ten. Most bulk selenides read about 0.7, as did Ge₂Sb₂Te₅, the best-measured film, while one laboratory's films and two Te-rich glasses mostly read high. It followed the changes among bulk Ge–Ga–Se glasses, but among like tellurides it did worse than assuming none. Other temperatures are unchecked, and many such glasses soften or crystallise below 600 K.", "cautions": ["Some of these results are doubtful; see the notes after them."], "at_300_k_w_per_m_k": 0.143, "along_x_y_and_z_at_300_k_w_per_m_k": [0.137, 0.144, 0.146], "by_temperature_w_per_m_k": {"100 K": 0.133, "150 K": 0.139, "200 K": 0.141, "250 K": 0.142, "300 K": 0.143, "400 K": 0.143, "500 K": 0.143, "600 K": 0.144}, "notes_on_the_results": {"cautions": ["In this cell, some interpolated modes away from Γ are imaginary, and are left out."]}}, "run_times": ["r²SCAN+rVV10 relaxation, perturbation theory and Allen–Feldman sums in our DFT code (100 atoms): 2,862 s on 16 vCPUs (AMD EPYC)."]}